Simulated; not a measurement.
{"title": "Diffusion of Cd through Ru, by vacancies", "series": ["Cd in elemental metals, on the host's site", "Guests in Ru, on the host's site"], "method": "Plane-wave PAW DFT in our DFT code, in a neutral periodic cell of the ideal crystal, of fixed size, at 0 K, with no zero-point energy or spin–orbit coupling. The learned potential PET-OMat-S 1.0 proposed starting structures, and gives none of the values. r²SCAN relaxed them with quicker settings: a 3×3×2 k-mesh, a smearing of 0.2 eV, coarser grids, larger cores for a host's late metals, and plane waves that fade out around 390 eV. r²SCAN's energies are single points at those structures, on a 6×6×5 mesh (interpolated from a coarser one) with that cutoff at 450 eV and a search for lower electronic and magnetic states, and are extrapolated from a smearing of 0.1 eV to none. PBEsol, RPBE and optB86b-vdW gave single points on the coarse mesh, with spin only where r²SCAN has moments and with those structures stretched to each one's own lattice, and take r²SCAN's correction for the mesh. As a second code, VASP repeated r²SCAN's single points on the coarse mesh, at 600 eV and with its own PAW datasets, and takes the same correction. It's left out where its run seems to have lost the guest's moment, or didn't converge.", "search": "The potential found 7 forms and tried 41 paths between them. r²SCAN then made 8 relaxations, screened the saddles that could matter by single points, and made 10 climbing-image elastic bands, from bent starts. No saddle's vibrations were calculated. The search allows one vacancy, within 4.8 Å of the guest, and at most one host atom on a wrong site, so it leaves out clusters of vacancies. This is diffusion through the perfect lattice, while in a real film grain boundaries are often much faster.", "definitions": "The migration barrier is the highest saddle of the lowest path found on which the guest can travel without end, over the defect's lowest form. The pair has to travel as a whole, so the vacancy must also get round the guest, or leave it and come back. A binding energy is positive where the two attract. The activation energies are the highest saddle over the lone guest on its site, with and without the cost of making the vacancy, and hold at low temperature while few guests are paired. But where a vacancy costs less than the binding energy, most guests on these sites are paired in equilibrium, so the one with equilibrium vacancies counts from the pair, and equals the migration barrier. Clusters aren't allowed for. A guest that prefers another sort of site has to pay that difference too. A removed host atom joins the host. A relaxation volume is by how much the defect would swell the crystal at a fixed shape (which the bulk modulus also assumes), and directions are on the conventional cell's three axes.", "known_errors": "Against measurements, the main method's activation energies were 7% off on average (0.23 eV, and at worst 32% too low, for Pt in Pt) for self-diffusion in 9 metals, and 6% off on average (0.22 eV, and at worst 17% too high, for Al in Zr) for 14 solutes in Ni, W, Ti and Zr. Differences between guests in one host were off by 0.28 eV, which is 74% of their mean size, and 10 of the 11 over 0.3 eV had the right sign. That misses our mark for the differences. The barrier wasn't checked apart from the other terms. In tests, a final mesh 1.6 times as dense moved 9 barriers by 0.01 eV on average (0.4% of their size, and 0.03 eV at most), and 21 vacancies' formation energies by 0.03 eV on average (1.4% of their size, and 0.13 eV at most). Cells of twice the size moved 14 barriers by 0.09 eV on average (3.0% of their size, and 0.39 eV at most), and 12 vacancies' formation energies by 0.07 eV on average (2.3% of their size, and 0.29 eV at most). VASP in our DFT code's place moved 7 barriers by 0.01 eV on average (0.3% of their size, and 0.02 eV at most), and 4 vacancies' formation energies by 0.01 eV on average (0.3% of their size, and 0.02 eV at most). The search can miss a lower path or form. Of 53 routes that a test searched again, twice as hard and with other potentials, 4 ended with a saddle or a resting form over 0.1 eV lower, and 2 with one that much higher, by up to 23% of the barrier. Binding energies are less sure in proportion. The denser mesh moved 7 of them by 0.03 eV on average (9% of their size, and 0.06 eV at most), and the larger cells moved 10 by 0.04 eV (10%, and 0.14 eV at most).", "host": {"name": "Ru", "structure": "hexagonal close-packed", "space_group": "P6_3/mmc (194)", "r²SCAN lattice constants, Å": [2.704, 2.704, 4.263], "r²SCAN bulk modulus, GPa": 338, "supercell": "96 sites, at least 10.82 Å from their images"}, "values": {"migration barrier, eV": {"r²SCAN": 2.35, "PBEsol": 2.42, "RPBE": 2.16, "optB86b-vdW": 2.31, "r²SCAN in VASP": 2.34}, "vacancy's formation energy, eV": {"r²SCAN": 2.82, "PBEsol": 3.04, "RPBE": 2.65, "optB86b-vdW": 2.93, "r²SCAN in VASP": 2.81}, "activation energy with equilibrium vacancies, eV": {"r²SCAN": 4.65, "PBEsol": 4.93, "RPBE": 4.31, "optB86b-vdW": 4.74, "r²SCAN in VASP": 4.64}, "binding energy of the lowest pair, eV": {"r²SCAN": 0.51, "PBEsol": 0.53, "RPBE": 0.5, "optB86b-vdW": 0.51, "r²SCAN in VASP": 0.51}, "activation energy at a fixed concentration of vacancies, eV": {"r²SCAN": 1.83, "PBEsol": 1.89, "RPBE": 1.66, "optB86b-vdW": 1.8, "r²SCAN in VASP": 1.83}, "r²SCAN binding energy of a pair 4.26 Å apart, partly with the quicker settings, eV": -0.04, "the path's highest hop that moves the guest": {"in which": "the guest moves 2.44 Å", "its top over the lowest pair, eV": {"r²SCAN": 1.12, "PBEsol": 1.17, "RPBE": 1.01, "optB86b-vdW": 1.11, "r²SCAN in VASP": 1.12}}, "directions": "That barrier is for travel within the (0 0 1) plane or any equivalent. A vacancy that goes further than 4.8 Å from the guest wasn't tried, and might open more directions at that barrier.", "migration barrier in all three dimensions (an upper bound), eV": {"r²SCAN": 2.36, "PBEsol": 2.45, "RPBE": 2.17, "optB86b-vdW": 2.31, "r²SCAN in VASP": 2.36}, "agreement": "r²SCAN, PBEsol, RPBE and optB86b-vdW put the migration barrier from 2.16 to 2.42 eV, a spread of 11% of r²SCAN's value."}, "rates": {"about": "Each is log₁₀ of a rate in s⁻¹, as ν exp(−E/kT) with that functional's energy. ν is 3.8 THz, the frequency in a sine-shaped well of the limiting hop's r²SCAN height, length and mass. That leaves out the entropy and the number of equivalent hops, which can add two or more decades, and an error of 0.1 eV is 0.75 decades at 400 °C.", "one pair's passages over the highest saddle": {"100 °C": {"r²SCAN": -19.1, "PBEsol": -20.2, "RPBE": -16.6, "optB86b-vdW": -18.6}, "400 °C": {"r²SCAN": -5.0, "PBEsol": -5.6, "RPBE": -3.6, "optB86b-vdW": -4.7}, "800 °C": {"r²SCAN": 1.6, "PBEsol": 1.2, "RPBE": 2.4, "optB86b-vdW": 1.7}}, "one guest atom's, with equilibrium vacancies": {"100 °C": {"r²SCAN": -50.2, "PBEsol": -54.1, "RPBE": -45.6, "optB86b-vdW": -51.4}, "400 °C": {"r²SCAN": -22.2, "PBEsol": -24.4, "RPBE": -19.7, "optB86b-vdW": -22.9}, "800 °C": {"r²SCAN": -9.3, "PBEsol": -10.6, "RPBE": -7.7, "optB86b-vdW": -9.7}}}, "the lowest form, in r²SCAN": {"form": "The guest is on a site of Ru, 0.14 Å from its centre. Empty site: Ru (2.5 Å from the guest).", "guest's nearest atoms' distances, Å": {"Ru": [2.67, 2.67, 2.7, 2.7, 2.75, 2.75, 2.75, 2.8, 2.8, 2.82, 2.82]}, "guest's Bader charge, e": 0.26, "guest's Bader volume, Å³": 14.5, "guest's moment, μB": 0.0, "relaxation volume, Å³": 0.7, "atoms around the guest (x y z from it, Å)": "Ru -1.47 -0.75 2.09; Ru -0.08 1.65 2.09; Ru 2.70 0.02 -0.13; Ru 1.33 -2.34 -0.13; Ru 1.30 -0.75 -2.30; Ru -1.44 -2.34 -0.10; Ru 1.31 2.42 -0.10; Ru -1.43 -0.75 -2.29; Ru -0.07 1.61 -2.29; Ru -1.44 2.42 -0.12; Ru -2.81 0.04 -0.12"}, "the highest saddle, in r²SCAN": {"on a hop in which": "an atom of Ru moves 2.79 Å", "that atom's nearest atoms' distances, Å": {"Ru": [2.34, 2.47, 2.47, 2.79, 2.79, 2.79, 2.8], "Cd": [2.62]}, "guest's nearest atoms' distances, Å": {"Ru": [2.62, 2.7, 2.7, 2.7, 2.7, 2.75, 2.75, 2.76, 2.76, 2.76, 2.77]}, "guest's Bader charge, e": 0.21, "guest's Bader volume, Å³": 14.0, "guest's moment, μB": 0.0, "relaxation volume, Å³": 3.4, "atoms around the guest (x y z from it, Å)": "Ru 2.27 -1.31 0.00; Ru -1.34 -0.82 2.19; Ru 0.04 1.57 2.19; Ru 0.04 1.57 -2.20; Ru -1.34 -0.82 -2.20; Ru -1.36 2.39 0.00; Ru -2.75 -0.02 0.00; Ru -1.31 -2.42 0.00; Ru 1.44 2.35 0.00; Ru 1.39 -0.80 2.25; Ru 1.39 -0.80 -2.26"}, "path": {"about": "Energies here are r²SCAN's with the quicker settings, over form A, which is the lowest with the final ones. These hops can be repeated without end, and each round advances the guest by 2.34 Å along [1 -1 0] on average.", "forms": {"A": {"energy, eV": 0.0, "form": "The guest is on a site of Ru, 0.14 Å from its centre. Empty site: Ru (2.5 Å from the guest)."}, "B": {"energy, eV": 0.1, "form": "The guest is on a site of Ru, 0.13 Å from its centre. Empty site: Ru (2.6 Å from the guest)."}, "C": {"energy, eV": 0.48, "form": "The guest is on a site of Ru, 0.0 Å from its centre. Empty site: Ru (4.7 Å from the guest)."}}, "hops": [{"from": "B", "to": "C", "in which": "an atom of Ru moves 2.62 Å", "top, eV": 2.5}, {"from": "C", "to": "B", "in which": "an atom of Ru moves 2.62 Å", "top, eV": 2.5}, {"from": "B", "to": "B", "in which": "an atom of Ru moves 2.79 Å", "top, eV": 2.49}, {"from": "B", "to": "B", "in which": "the guest moves 2.44 Å", "top, eV": 1.14}]}, "run_times": ["r²SCAN relaxation of the perfect supercell, in our DFT code (96 atoms): 94 s on 16 vCPUs (AMD EPYC).", "r²SCAN single points at the full cutoff, on the fine mesh with a search for lower electronic states, and on the coarse mesh, in our DFT code, 2 runs (95 to 96 atoms): 882 to 1,475 s each on 16 vCPUs (AMD EPYC).", "single points in PBEsol, RPBE, optB86b-vdW, in our DFT code, 2 runs (95 to 96 atoms): 179 to 190 s each on 8 vCPUs (AMD EPYC).", "relaxations of a reference crystal or molecule in each functional, in our DFT code, 4 runs (2 atoms): 6 to 22 s each on 8 vCPUs (AMD EPYC, Intel Xeon 6975P-C, Intel Xeon Platinum 8488C).", "a search for forms and paths with the learned potential PET-OMat-S 1.0, which only proposes structures (95 atoms): 246 s on 8 vCPUs (AMD EPYC).", "a stretch of the search for the lowest path, which is many r²SCAN relaxations and elastic bands, in our DFT code (95 atoms): 190 s on one H100.", "r²SCAN single points at the full cutoff, on the fine mesh with a search for lower electronic states, and on the coarse mesh, in our DFT code, 8 runs (95 to 96 atoms): 38 to 61 s each on one H100.", "single points in PBEsol, RPBE, optB86b-vdW, in our DFT code, 2 runs (95 to 96 atoms): 11 to 63 s each on one H100.", "a search for single sites' forms with the learned potential PET-OMat-S 1.0, which only proposes structures, 2 runs (95 to 96 atoms): 54 to 113 s each on 4 vCPUs (AMD EPYC).", "r²SCAN relaxations of one site, in our DFT code, 2 runs (95 to 96 atoms): 80 to 119 s each on 8 vCPUs (AMD EPYC, AMD EPYC 9755)."]}